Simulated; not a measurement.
{"formula": "MgNi6Si4", "space_group": "P-6m2", "property": "Bader charges", "method": {"name": "r²SCAN, with Bader's analysis of the density", "program": "our DFT code", "known_error": "In our tests on over 100 crystals, our DFT code's and VASP's mean charges of an element differed by 0.01 e in the median, and by about 0.3 e at most, in perchlorates, where our DFT code's match a calculation with all the electrons."}, "notes": ["Sites are numbered by element in the order of the structure's list, and are given only where an element's atoms differ by 0.05 e or more.", "A Bader charge is not an oxidation state: in a salt it's usually smaller, and in an alloy it also counts how the atoms share the space.", "Our own script averages the atoms' charges, and gives any maximum of the density on a bond between two like atoms of a non-metal or metalloid to those atoms.", "Electrons between the atoms, as in an electride, count as an atom's unless the density has a maximum there."], "structure": {"cell": {"a": 6.597, "c": 3.512}, "sites": [["Mg", "1a", 0, 0, 0], ["Ni", "3j", 0.5349, 0.4651, 0], ["Ni", "3k", 0.202, 0.798, 0.5], ["Si", "1c", "1/3", "2/3", 0], ["Si", "3k", 0.8095, 0.1905, 0.5]], "relaxed_in": "r²SCAN", "starting_structure": "a calculated one from the Alexandria database"}, "values": {"mean_charges_e": {"Mg": 1.67, "Ni": -0.43, "Si": 0.23}, "charges_of_unlike_sites_e": {"Ni1": -0.33, "Ni2": -0.54, "Si1": 0.41, "Si2": 0.17}, "mean_basin_volumes_Å3": {"Mg": 5.6, "Ni": 12.5, "Si": 12.9}}, "ground_state": {"method": "r²SCAN", "program": "our DFT code", "energy_above_hull_meV_per_atom": 24, "magnetic_order": "none"}, "run_times": {"this_property": ["Our DFT code, r²SCAN single point with Bader charges (11 atoms, 896 k-points): 84 s on 4 vCPUs (AMD EPYC)."]}}